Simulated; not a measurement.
{"material": "amorphous Hf₈₅Ta₉Si₆ oxide", "nominal_atomic_percent": {"Hf": 27.91, "O": 67.16, "Si": 1.97, "Ta": 2.96}, "how_its_cells_were_made": "The learned potential PET-MAD-S 1.6 cooled 6 melts of about 99 atoms (starting temperature 3700 to 4500 K) at 82 to 99 K/ps, with its pressure corrected to DFT's, to 45% of their starting temperature, and then to 300 K in a few ps. VASP, in r²SCAN+rVV10 without spin, then relaxed each glass's atoms and volume at 0 K. Springs kept the hot anions from pairing. So fast a quench leaves more disorder than a real glass has, and the composition may really crystallise or unmix.", "cell": "Number 4 of 6. One cell's values scatter about the glass's.", "atoms_in_the_cell": {"Hf": 27, "O": 68, "Si": 2, "Ta": 4}, "structure": {"method": "A learned potential's quench, last relaxed in r²SCAN+rVV10 by our DFT code.", "cubic_cell_side_angstrom": 10.743, "positions_angstrom": {"Hf": [[8.08, 3.77, 3.15], [5.37, 6.88, 10.54], [2.9, 6.63, 7.02], [5.13, 4.88, 5.37], [7.24, 0.84, 7.7], [0.46, 6.48, 9.04], [8.23, 9.62, 5.19], [6.28, 2.05, 0.63], [5.63, 8.5, 7.26], [3.27, 4.15, 9.76], [9.99, 3.46, 8.23], [8.59, 5.41, 0.58], [4.77, 9.66, 1.47], [6.32, 3.71, 8.66], [10.52, 9.26, 0.02], [5.66, 1.58, 4.3], [0.66, 0.13, 2.79], [4.19, 1.38, 7.07], [2.24, 3.13, 5.09], [6.38, 7.51, 3.44], [7.91, 8.37, 9.27], [10.28, 1.12, 5.61], [0.37, 8.14, 5.45], [0.37, 3.24, 0.6], [8.17, 10.56, 2.13], [3.2, 9.57, 4.37], [3.17, 1.75, 1.44]], "O": [[7.73, 2.02, 2.06], [9.04, 4.99, 4.77], [4.14, 0.34, 5.2], [3.08, 3.38, 2.97], [10.26, 9.82, 6.08], [0.03, 3.34, 6.2], [9.0, 7.64, 5.72], [2.86, 10.6, 2.54], [10.18, 4.85, 9.92], [2.55, 8.04, 5.57], [4.19, 5.58, 0.86], [3.85, 8.34, 0.17], [6.1, 1.89, 6.46], [8.16, 2.77, 8.03], [4.22, 2.89, 5.33], [3.55, 8.43, 8.13], [0.94, 4.44, 4.11], [5.12, 5.24, 9.29], [4.82, 6.72, 6.5], [10.01, 0.14, 1.28], [1.97, 4.46, 0.72], [1.92, 6.65, 2.33], [1.22, 9.54, 4.22], [9.41, 5.34, 7.53], [9.86, 7.97, 9.15], [6.62, 4.64, 6.85], [6.39, 1.64, 9.41], [2.24, 1.95, 6.82], [2.95, 0.26, 8.37], [9.6, 10.73, 3.8], [6.34, 3.49, 4.08], [10.43, 2.17, 9.86], [8.35, 0.79, 6.0], [10.57, 1.32, 7.64], [5.98, 7.87, 1.46], [5.86, 8.46, 9.33], [4.53, 3.0, 0.44], [7.95, 8.73, 3.18], [1.2, 1.43, 4.43], [10.2, 6.87, 1.02], [1.07, 10.52, 9.81], [10.61, 7.25, 3.73], [9.55, 2.68, 4.15], [7.0, 0.19, 3.92], [1.16, 1.87, 1.83], [6.45, 10.68, 0.97], [2.33, 2.21, 10.32], [6.4, 8.69, 5.36], [4.65, 8.74, 3.32], [6.78, 6.09, 4.82], [3.02, 4.94, 5.94], [7.27, 3.86, 10.58], [2.46, 5.88, 8.91], [7.22, 7.13, 7.62], [0.82, 6.94, 7.12], [4.97, 1.35, 2.39], [0.71, 8.9, 1.79], [5.4, 10.51, 7.55], [1.41, 3.55, 8.58], [4.36, 3.03, 8.34], [1.45, 8.08, 9.96], [7.43, 6.62, 10.26], [7.55, 5.56, 2.28], [9.61, 3.98, 1.69], [4.47, 5.79, 3.59], [3.68, 0.04, 0.14], [8.48, 9.34, 0.17], [7.76, 9.6, 7.64]], "Si": [[10.31, 4.0, 4.79], [0.45, 7.34, 2.25]], "Ta": [[1.43, 1.53, 8.69], [8.09, 6.06, 6.34], [2.84, 9.42, 9.62], [3.13, 5.21, 2.32]]}}, "density": {"method": "The volume that VASP's r²SCAN+rVV10 gave after the learned potential's quench.", "known_error": "It was 4% from the measured density (root mean square) in 45 oxide glasses and dense films.", "g_per_cm3": 8.96}, "thermal_conductivity": {"method": "Calculated by the harmonic theory of Allen and Feldman, in r²SCAN+rVV10 without spin, by our plane-wave PAW DFT code. That relaxed the cell's atoms again at its volume, to 0.003 eV/Å, and found its force constants by perturbation theory, at 500 eV and Γ. They were interpolated to 4×4×4 wavevectors, with the long-ranged forces of the Born charges. A mode's diffusivity sums its couplings to the others by the heat flux, and we gave that sum's delta function a Gaussian's standard deviation of 1.1 meV, which is four spacings of the lower half of the modes. The modes have Bose–Einstein statistics, and the structure is frozen at every temperature. Anharmonicity, the long free paths of sound waves, any electrons' heat and a film's interfaces are left out.", "known_error": "It usually reads low, and it failed its check on films. For about 55 bulk oxide glasses at room temperature, it gave a median 0.8 of the measured value, and 0.65 to 1.1 for eight in ten. About a quarter of those were measured as diffusivities, which we multiplied by our own heat capacities. For 19 oxide and nitride films the median was 0.8 too, but that range was 0.5 to 1.6, and it predicted the changes between one laboratory's films no better than assuming none. In–Zn and In–Ga–Zn oxides read 0.45 to 0.75, and no oxide of Hf or Zr could be checked. Other temperatures are nearly unchecked, and the cold values can be much lower still, as Si₃N₄'s was at 100 K.", "at_300_k_w_per_m_k": 0.853, "along_x_y_and_z_at_300_k_w_per_m_k": [0.866, 0.825, 0.87], "by_temperature_w_per_m_k": {"100 K": 0.417, "150 K": 0.576, "200 K": 0.698, "250 K": 0.788, "300 K": 0.853, "400 K": 0.936, "500 K": 0.983, "600 K": 1.01}}, "dielectric_response": {"method": "Perturbation theory in r²SCAN+rVV10 by our DFT code, on a shifted 2×2×2 mesh, with the ions' part from the harmonic modes at Γ. One soft mode can dominate that part in a cell.", "known_error": "These weren't themselves checked against measurements. In 356 oxide cells both constants were a median 2% above those of a method in VASP, whose static constant erred by about 25% against measured oxides. That one was 1.6 to 1.8 times too high for five of nine films with much La or Zr, and only 0.4 to 0.6 of the four highest measured constants, those of Nb₂O₅, SrTa₂O₆, LaLuO₃ and a bismuth borate.", "electronic_dielectric_constant": 4.35, "static_dielectric_constant": 19.1, "mean_born_charges_e": {"Hf": 5.07, "O": -2.47, "Si": 3.5, "Ta": 6.03}}, "run_times": ["r²SCAN+rVV10 relaxation, perturbation theory with a field and Allen–Feldman sums in our DFT code (101 atoms): 1,229 s on 16 vCPUs (AMD EPYC)."]}